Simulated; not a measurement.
{"property": "XPS core-level shifts at a defect", "host": "zinc-blende GaAs", "formula": "GaAs", "space_group": "F-43m", "defect": "Si on a site of Ga next to an interstitial H", "symbol": "Si_Ga–H_i(0)", "charge": 0, "series": ["Core-level shifts of Si in zinc-blende GaAs", "Core-level shifts of the host's atoms around a guest on a site of Ga next to an interstitial H in zinc-blende GaAs"], "method": "Every value is calculated by DFT, and not measured, in the plane-wave PAW program VASP 6.6.1. The cell has 216 sites, on a lattice from r²SCAN in our DFT code, with one mean-value k-point, a cutoff of 410 eV, a finer grid for the density than usual and the PAW files As_GW, Ga_GW, H and Si_GW. The start is the lowest state of this charge in an earlier search of many sites, shapes and spins, in r²SCAN and HSE06. Its relaxation is in the meta-GGA r²SCAN, as a closed shell. That state's bonds, charges and core levels are used to choose at most three atoms, within 5.5 Å of the defect. On that structure, r²SCAN, the screened hybrid HSE06 and the GGA PBEsol give each one's binding energy as the difference of two total energies (ΔSCF), without and with a whole core hole. Its electron leaves the cell, the valence electrons relax, and the atoms and the other core electrons are held. The hole has no spin, and there is no spin–orbit coupling. Such an energy holds a constant of the PAW file, so only its shift is given, from a reference in the same supercell. Our own code aligns each cell with the perfect one by its far atoms' core levels, and takes out the potential of a charged defect's images, as Kumagai and Oba's point charges (Phys. Rev. B 89, 195205) in the crystal's calculated static permittivity. Bader charges are from critic2, with the smooth valence density summed in the whole density's basins, so they can differ from all-electron ones. The warm-ups start from neutral atoms' density, which in a charged cell draws a harmless warning from VASP's mixer (BRMIX).", "definitions": "A positive shift is to a higher binding energy. It's that between two peaks of one sample, with one Fermi level, in the limit of few defects. A defect that moves the Fermi level also moves all the peaks together, which isn't counted. A charged defect's own potential is counted, with no screening by free carriers or by a nearby defect of the other sign. The initial-state part is from the Kohn–Sham core level in the ground state, and the screening part is the rest, which is negative where the electrons screen the hole better than at the reference. The final state is the one that an SCF with a closed shell reached, and there are no satellites, widths or intensities. Few atoms lie beside a dilute defect, so a shift doesn't show that its peak could be seen. A small v is a vacancy.", "lab_check": "This method missed its lab check, whose mark was a mean miss of 25%. On 36 shifts of a host's atom with one or two known bonds changed, r²SCAN's mean miss was 0.63 eV, or 56% of the measured shifts' mean size (59% in HSE06 and 52% in PBEsol). Of the 34 that were measured at 0.3 eV or more, it gave 33 the right sign and 1 almost no shift, but it gave the smaller shift of Si–H in silicon the wrong sign. All are lines of O, C, Si, Ge or As, so no metal's line was checked, and none was measured at a lone defect in a bulk crystal. They are of the same bond at a surface, at an interface or in a film, where its strain, screening and charge differ. Our shift was too large in 13 of the 14 where our defect was charged (mostly O–H), and too small in 15 of the 22 where it was neutral. On 6 shifts between two forms of a guest, mostly in heavily doped or implanted samples, r²SCAN's mean miss was 2.55 eV (89%), with every sign right. Most of that miss is from two shifts in SiO₂ between forms of opposite charge, which it made about 2.5 times too large.", "known_error": "In our tests in r²SCAN, a cell about twice as large moved 35 shifts at 16 charged defects by a mean 0.02 eV (1.5% of their mean size) and at most 0.08, and 12 shifts at 6 neutral ones by a mean 0.04 eV (6%) and at most 0.15, at a deep defect in silicon. A cutoff of 600 eV with harder PAW files for the light elements moved 20 shifts by a mean 0.01 eV (0.7%). Like atoms' core levels in the perfect cells differ by up to 0.04 eV, and mostly by under 0.01, so a shift of under 0.1 eV means little. Searching 61 defects again, with three times the random moves, found a lower state at 7 of their 183 stable charges (4%).", "notes": ["H has no core level.", "With one k-point, atoms that should be alike beside a deep defect in silicon can differ in their places and shifts, and the most shifted of them is the one given. This host's narrow gap probably gives it the same error.", "In our tests on a few gas molecules, the frozen core of this PAW file for Si made Si 2p shifts about 10% larger than all-electron ΔSCF's in PySCF with bonds to F or Cl, and about 20% with bonds to O.", "This PAW file for As freezes the shallow 3d shell that holds the hole, which can put its shifts off, above all beside O or F. "], "lines": [{"line": "Si 2p", "atom": "Si1", "which": "the defect's own Si", "neighbours_in_r²SCAN": "1 H at 1.53 Å and 4 As at 2.39 to 2.80 Å", "Bader_charge_in_r²SCAN_e": 1.55, "against": "the line of Si_Ga(+1) in the same crystal", "note": "With the hole in the reference the far atoms feel only part of the charge that they do of a hole in the perfect crystal (73% in PBEsol). So some charge may have fallen towards that hole, or another final state may lie close by, and this shift is less sure.", "shift_eV": {"r²SCAN": -0.75, "HSE06": -0.74, "PBEsol": -0.72}, "agreement_between_methods": "The three methods agree on the sign. They span 0.03 eV, or 4% of their mean size.", "parts_in_r²SCAN_eV": {"initial_state": -0.83, "screening": 0.08}, "alignment_and_images_included_in_r²SCAN_eV": -0.17, "reference_sites_in_r²SCAN": [{"neighbours": "4 As at 2.39 Å"}]}, {"line": "As 3d", "atom": "As5", "which": "the As whose bonds the defect changes most, or one of several such, which is on or near a site of its own, 2.4 Å from the nearest part of the defect", "neighbours_in_r²SCAN": "1 Si at 2.39 Å and 3 Ga at 2.46 to 2.47 Å", "Bader_charge_in_r²SCAN_e": -0.76, "against": "the line of As in the perfect crystal", "shift_eV": {"r²SCAN": 0.14, "HSE06": 0.15, "PBEsol": 0.13}, "agreement_between_methods": "The three methods agree on the sign. They span 0.02 eV, or 14% of their mean size.", "parts_in_r²SCAN_eV": {"initial_state": 0.15, "screening": -0.01}, "alignment_and_images_included_in_r²SCAN_eV": 0.0, "reference_sites_in_r²SCAN": [{"neighbours": "4 Ga at 2.45 Å", "Bader_charge_e": -0.67}]}, {"line": "As 3d", "atom": "As9", "which": "of the As at and around the defect, the one with the largest initial-state shift, which is on or near a site of its own, 2.8 Å from the nearest part of the defect", "neighbours_in_r²SCAN": "3 Ga at 2.46 Å and 1 Si at 2.80 Å", "Bader_charge_in_r²SCAN_e": -0.64, "against": "the line of As in the perfect crystal", "shift_eV": {"r²SCAN": -0.29, "HSE06": -0.3, "PBEsol": -0.26}, "agreement_between_methods": "The three methods agree on the sign. They span 0.04 eV, or 14% of their mean size.", "parts_in_r²SCAN_eV": {"initial_state": -0.19, "screening": -0.1}, "alignment_and_images_included_in_r²SCAN_eV": 0.0, "reference_sites_in_r²SCAN": [{"neighbours": "4 Ga at 2.45 Å", "Bader_charge_e": -0.67}]}], "structure_in_r²SCAN": {"shape": "One Si lies 0.62 Å from a 4-fold site of Ga, with 1 H at 1.53 Å and 4 As at 2.39 to 2.80 Å. One H lies between the sites, with 1 Si at 1.53 Å, 3 Ga at 2.59 Å and 6 As at 2.73 to 3.02 Å. Those two atoms are 1.53 Å apart.", "largest_force_eV_per_Å": 0.02, "triplet_above_the_closed_shell_at_this_structure_and_k_point_eV": 1.54, "nearest_and_most_shifted_atoms": {"columns": "atom, x, y and z (Å from the defect's middle), Bader charge (e), and initial-state shift (eV; As 3d, Ga 2p and Si 2p) from its own site in the perfect crystal, or for one of the defect's own atoms from its reference. The initial-state shifts of Ga are rough here, with the d shell frozen, which has moved them by up to 0.6 eV, or more than their size", "rows": ["Si1 -0.440 0.441 -0.440 +1.55 -0.83", "H2 0.440 -0.440 0.440 -0.69 –", "As3 0.637 -0.637 -2.279 -0.76 +0.15", "As4 0.637 2.280 0.637 -0.76 +0.15", "As5 -2.279 -0.637 0.637 -0.76 +0.15", "Ga6 2.040 -2.040 -0.815 +0.68 -0.02", "Ga7 -0.815 -2.040 2.040 +0.68 -0.02", "Ga8 2.041 0.815 2.040 +0.68 -0.02", "As9 -2.058 2.058 -2.058 -0.64 -0.19", "As10 0.612 -0.612 3.447 -0.66 +0.00", "As11 0.612 -3.447 0.612 -0.66 +0.00", "As12 3.447 -0.612 0.612 -0.66 +0.00", "Ga13 -0.839 -2.039 -3.668 +0.67 +0.04", "Ga14 -0.839 3.669 2.039 +0.67 +0.04", "Ga15 -3.669 0.839 2.039 +0.67 +0.04", "Ga16 2.039 0.839 -3.668 +0.67 +0.04", "Ga17 -3.669 -2.039 -0.839 +0.67 +0.04"]}, "references": {"Si_Ga(+1)": "One Si lies on a 4-fold site of Ga, with 4 As at 2.39 Å."}, "primitive_cell_Å": ["2.8340 -2.8341 0.0000", "-2.8340 0.0000 -2.8340", "2.8340 2.8341 0.0000"], "supercell_matrix": [[3, 6, 3], [3, 0, 3], [3, 0, -3]], "nearest_image_Å": 17}, "run_times": ["r²SCAN relaxation in VASP, with core levels and a triplet's single point, 2 runs (216 to 217 atoms): 1,074 to 1,169 s each on 16 vCPUs (AMD EPYC).", "r²SCAN relaxation of the perfect cell in VASP, with core levels (216 atoms): 655 s on 16 vCPUs (AMD EPYC).", "r²SCAN single point in VASP, and its Bader charges in critic2, 3 runs (216 to 217 atoms): 851 to 1,143 s each on 16 vCPUs (AMD EPYC).", "r²SCAN single points without a core hole and with each, in VASP, from a semilocal warm-up, 3 runs (216 to 217 atoms): 717 to 1,760 s each on 16 vCPUs (AMD EPYC, Intel Xeon).", "HSE06 single point without a core hole, in VASP, from a semilocal warm-up, 3 runs (216 to 217 atoms): 1,470 to 1,983 s each on 16 vCPUs (AMD EPYC).", "HSE06 single point with a core hole, in VASP, from a semilocal warm-up, 5 runs (216 to 217 atoms): 1,550 to 2,628 s each on 16 vCPUs (AMD EPYC, Intel Xeon).", "PBEsol single points without a core hole and with each, in VASP, from a semilocal warm-up, 3 runs (216 to 217 atoms): 416 to 742 s each on 16 vCPUs (AMD EPYC, Intel Xeon).", "PBEsol single point without a core hole, in VASP, from a semilocal warm-up (216 atoms): 140 s on 16 vCPUs (Intel Xeon)."]}